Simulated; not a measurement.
{"formula": "BiO(IO3)", "space_group": "Pca2_1", "property": "Pockels effect", "method": {"name": "r²SCAN perturbation theory for χ⁽²⁾, the Raman tensors and the Born charges, and r²SCAN+rVV10 finite displacements for the vibrations at Γ, in a clamped cell at 0 K and at low optical frequency", "program": "The DFT code, with our own scripts for combining those by Veithen, Gonze and Ghosez's formula", "known_error": "In our tests on ten bulk crystals with gaps over 1.5 eV in r²SCAN, a main entry was typically 16% from the measured one and 0.6 to 1.3 times it, but three or four times off against films of AlN and GaN, and other entries were rougher."}, "notes": ["r is in Voigt's notation, with x, y and z along a, b and c. Symmetry gives the entries that aren't listed, and all change sign in the inverted crystal.", "Each largest value is over all polarisations of the light and directions of the field. The field's sense, which isn't given, is the one that makes r positive, and its parts' signs follow that.", "A field E changes the refractive index n by −n³rE/2.", "A direction in square brackets is a lattice vector's.", "Where a cation has a lone pair, as Pb, Bi and Sn can, r²SCAN can greatly overstate the polar distortion, as it did in PbTiO₃ and Sn₂P₂S₆.", "The tests that give the known error had no compound of Bi.", "The values leave out spin–orbit coupling.", "The remaining notes are on the crystal's structure and ground state.", "Without spin–orbit coupling, a wide gap in r²SCAN+rVV10 of an oxide of Bi is typically within about 10% of the measured edge of absorption.", "With spin–orbit coupling a gap in r²SCAN+rVV10 is usually too narrow, so it needn't be nearer the real one than the gap without."], "structure": {"cell": {"a": 5.621, "b": 11.016, "c": 5.702}, "sites": [["Bi", "4a", 0.016, 0.1102, 0], ["I", "4a", 0.0021, 0.368, 0.4776], ["O", "4a", 0.1177, 0.2189, 0.3859], ["O", "4a", 0.1531, 0.7017, 0.227], ["O", "4a", 0.2398, 0.001, 0.7359], ["O", "4a", 0.2418, 0.4315, 0.1342]], "relaxed_in": "r²SCAN+rVV10", "starting_structure": "a measured one from the Crystallography Open Database"}, "values": {"largest_r_pm_per_V": 8.05, "largest_n3r_pm_per_V": 105, "largest_n3r_over_the_permittivity_along_the_field_pm_per_V": 3.07, "of_the_largest_r": {"light_polarised": "along [101]", "field": "at θ = 33° from z and φ = 0° from x", "electrons_part_pm_per_V": 2.03, "ions_part_pm_per_V": 6.02, "clamped_permittivity_along_the_field": 36.1, "vibrations_that_give_most": [{"frequency_cm-1": 653, "part_pm_per_V": 1.7, "kinetic_energy": "91% on O"}, {"frequency_cm-1": 234, "part_pm_per_V": 1.05, "kinetic_energy": "84% on O and 13% on I"}]}, "of_the_largest_n3r_over_the_permittivity": {"light_polarised": "along [101]", "field": "at θ = 53° from z and φ = 0° from x", "refractive_index": 2.351, "r_pm_per_V": 7.58, "electrons_part_pm_per_V": 2.06, "ions_part_pm_per_V": 5.52, "clamped_permittivity_along_the_field": 32.1, "vibrations_that_give_most": [{"frequency_cm-1": 234, "part_pm_per_V": 1.53, "kinetic_energy": "84% on O and 13% on I"}, {"frequency_cm-1": 624, "part_pm_per_V": 1.32, "kinetic_energy": "90% on O"}]}, "r_pm_per_V": {"r33": 6.79, "r13": 6.66, "r51": 4.42, "r42": -1.92, "r23": -0.72}, "electrons_parts_pm_per_V": {"r33": 1.4, "r13": 1.49, "r51": 1.49, "r42": -0.36, "r23": -0.4}, "ions_parts_pm_per_V": {"r33": 5.4, "r13": 5.17, "r51": 2.93, "r42": -1.57, "r23": -0.32}, "refractive_indices_for_light_polarised": {"along a": 2.352, "along b": 2.228, "along c": 2.35}}, "ground_state": {"method": "r²SCAN+rVV10", "program": "dft", "energy_above_hull_meV_per_atom": 0, "magnetic_order": "none"}, "notes_on_the_results": {"notes": ["The electrons' response keeps r²SCAN's own gap, which is about 2.8 eV on its k-mesh, though a mesh can miss the band edges. The cell is clamped, as above its acoustic resonances, so the part that a piezoelectric strain adds is left out.", "The product n³r is largest for about the same light and field as r."]}, "run_times": {"this_property": ["r²SCAN DFPT Raman tensors and χ⁽²⁾ with their ground state (24 atoms, 18 k-points, 32-point k-mesh for the density and further k-points of its own for the field's response): 4.9 min on 16 vCPUs (Intel Xeon).", "r²SCAN+rVV10 finite-difference Γ-point phonons with their ground state (24 atoms, 24 k-points): 3.6 min on 16 vCPUs (Intel Xeon).", "r²SCAN DFPT permittivity and Born charges with their ground state (24 atoms, 24 k-points, further k-points of its own for the field's response): 59 s on 16 vCPUs (Intel Xeon).", "Together these used 2.5 vCPU-hours."]}}